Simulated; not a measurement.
{"formula": "Mg14CoVO16", "space_group": "Pmmm", "property": "band gap", "method": {"name": "HSE06, without phonons or spin–orbit coupling", "program": "dft", "known_error": "In our tests on 44 magnetic insulators of 3d metals, HSE06 missed the measured gap, mostly an edge of absorption, by 0.7 eV on average, and was usually too wide."}, "notes": ["HSE06 can hold up moments and open a false gap in a compound that is really a metal, as many with one d electron or a mixed valence are.", "The remaining notes are on the crystal's structure and ground state.", "r²SCAN+U can choose the wrong magnetic order, or give one to a crystal that really has none."], "caution": "The crystal's structure or ground state is in some doubt; see the notes after the results.", "structure": {"cell": {"a": 4.22, "b": 8.439, "c": 8.43}, "sites": [["Mg", "1a", 0, 0, 0], ["Mg", "1c", 0, 0, 0.5], ["Mg", "2o", 0.5, 0.2503, 0], ["Mg", "2p", 0.5, 0.2492, 0.5], ["Mg", "2s", 0.5, 0, 0.2498], ["Mg", "2t", 0.5, 0.5, 0.2487], ["Mg", "4u", 0, 0.2495, 0.2491], ["Co", "1e", 0, 0.5, 0], ["V", "1g", 0, 0.5, 0.5], ["O", "1b", 0.5, 0, 0], ["O", "1d", 0.5, 0, 0.5], ["O", "1f", 0.5, 0.5, 0], ["O", "1h", 0.5, 0.5, 0.5], ["O", "2m", 0, 0.2456, 0], ["O", "2n", 0, 0.2454, 0.5], ["O", "2q", 0, 0, 0.2499], ["O", "2r", 0, 0.5, 0.2478], ["O", "4v", 0.5, 0.2508, 0.25]], "relaxed_in": "r²SCAN+U (U = 2.3 eV on Co and 1 eV on V)", "starting_structure": "a calculated one from the Materials Project"}, "values": {"band_gap_eV": 2.45, "gap_type": null, "least_direct_gap_eV": null, "sizes_of_the_largest_moments_within_atomic_spheres_μB": {"Co": 2.59, "V": 2.18}}, "ground_state": {"method": "r²SCAN+U", "program": "dft", "energy_above_hull_meV_per_atom": 36, "band_gap_eV": 1.3, "magnetic_order": "antiferromagnetic"}, "notes_on_the_results": {"notes": ["Whether the gap is direct is left open, since the calculated cell, of 64 atoms, is nearly 32 copies of a smaller one, whose bands it folds together.", "The remaining notes are on the crystal's structure and ground state.", "The lowest calculated mixture of competing phases rests on the fitted energy of Co, with which that metal's compounds are usually off by 0.1 eV for each of its atoms, and seldom by over 0.3. Alloys and other metal-rich compounds of Co are left out in r²SCAN+U, and one of them might lower the mixture."]}, "run_times": {"this_property": ["HSE06 single point with band energies (64 atoms, 12 k-points, bands at 6 k-points, spin-polarised): 3.7 min on 32 vCPUs (AMD EPYC)."]}}